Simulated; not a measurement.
{"series": "Ta(CH3)3Cl2* → Ta(CH3)3Cl* + Cl* on TaSi₂(10-12)", "what_changes": "the layer that covers the face", "about": "These values are gathered from the members' own records, and the series may have further members that aren't given here. A pair of members is compared in the methods that have both. The methods disagree on it if two put it in opposite orders, each by more than any stated margin, and it's otherwise too close to tell if one is within that margin. Signs are counted likewise. A percentage is null where the mean size is within the margin. Agreement between methods doesn't show that they're right.", "quantities": [{"quantity": "the top above the free molecule, in eV", "methods_and_checks": ["Plane-wave PAW DFT. rev-vdW-DF2 made the structures and vibrations, from starts that learned potentials proposed, and r²SCAN+rVV10, optB88-vdW and RPBE are single points on those structures. optB88-vdW is close kin to rev-vdW-DF2, so their agreement shows little. RPBE has no dispersion, so it binds large fragments too weakly, to the slab and to each other. A star marks what is adsorbed. Energies are electronic, with no zero-point energy unless they say so. PET-MAD ran with D3 dispersion. A covered cell keeps its whole layer, and no barrier to getting through that is counted. Against 15 barriers of small molecules on Ru, Rh, Ir and NiAl, derived from measurements (three are those of functionals that match molecular beams, one of them RPBE), the mean absolute error was 0.41 eV (46% of the mean size) in rev-vdW-DF2, 0.50 (55%) in r²SCAN+rVV10, 0.35 (39%) in optB88-vdW and 0.16 (18%) in RPBE. On average rev-vdW-DF2 put the 7 from the gas 0.56 eV (77%) too low, the 5 splittings on the surface 0.29 eV (31%) too low and the 3 recombinations 0.28 eV (22%) too high. In rev-vdW-DF2, 29 differences between them of over 0.2 eV (0.87 on average) were 58% off, and 86% had the right sign. So rev-vdW-DF2 missed our pass mark (0.2 eV and 25%, with differences under 50% off and 85% right in sign). RPBE met it. Trends between faces are barely tested. No measured case had a halogen, a precursor or a large ligand, or was on Mo or a silicide. That check is of clean faces. Among spectators only two values were checked, water's binding among O on Ru and CO's barrier to burning among O on Rh (with 0.44 of a layer, against the measured 0.5), and the mean absolute error was 0.18 eV (20% of the mean size) in rev-vdW-DF2, 0.33 (37%) in r²SCAN+rVV10, 0.18 (21%) in optB88-vdW and 0.27 (30%) in RPBE. These are too few for a pass."], "members": [{"member": "none", "rev-vdW-DF2": -1.01, "r²SCAN+rVV10": -1.02, "optB88-vdW": -0.85, "RPBE": 1.1}, {"member": "N(CH3)2*, 6 in the cell, or 3.9 a nm²", "rev-vdW-DF2": 0.88, "r²SCAN+rVV10": 0.75, "optB88-vdW": 0.7, "RPBE": 2.56}, {"member": "CH3*, 10 in the cell, or 6.5 a nm²", "note": "Its own record lists doubts. ", "rev-vdW-DF2": 1.33, "r²SCAN+rVV10": 1.37, "optB88-vdW": 1.31, "RPBE": 4.5}, {"member": "I*, 10 in the cell, or 6.5 a nm²", "note": "The saddle's mode hardly changes the reacting Ta–Cl distance, so it's mainly another motion, such as a turn, a slide or an approach to the slab. Its own record lists doubts. ", "rev-vdW-DF2": 1.29, "r²SCAN+rVV10": 1.18, "optB88-vdW": 1.2, "RPBE": 2.99}, {"member": "Cl*, 12 in the cell, or 7.9 a nm²", "note": "In DFT a rough band between a minimum of the reactants and one of the products showed no saddle above both, so the top is the highest minimum on it. Its own record lists doubts. ", "r²SCAN+rVV10": 0.83, "optB88-vdW": 0.64, "RPBE": 2.13}, {"member": "Si*, 18 in the cell, or 11.8 a nm²", "note": "On the lowest proposed path DFT found no saddle, and its start relaxed straight to the products. Its own record lists doubts.", "r²SCAN+rVV10": -0.97, "optB88-vdW": -0.89, "RPBE": 0.36}, {"member": "H*, 21 in the cell, or 13.8 a nm²", "note": "Its own record lists doubts.", "rev-vdW-DF2": 0.4, "r²SCAN+rVV10": 0.41, "optB88-vdW": 0.22, "RPBE": 1.63}, {"member": "Ta*, 27 in the cell, or 17.7 a nm²", "note": "Its own record lists doubts. ", "rev-vdW-DF2": -4.89, "r²SCAN+rVV10": -5.47, "optB88-vdW": -4.62, "RPBE": -2.66}]}]}